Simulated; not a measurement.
{"step": "Ir(EtCp)(CO)2* → Ir(cyclo[C(CHCH3)CHCHCHCH])(CO)2* + H*", "covered_by": "NH*, 9 in the cell, or 5.6 a nm²", "abbreviations": {"EtCp": "ethylcyclopentadienyl, C7H9"}, "face": "Ir(111)", "about": "Part of a network of reactions for the thermal atomic layer deposition of Ir on itself. The slab was cut from the crystal at rev-vdW-DF2's lattice (a = 3.859 Å), and is 11.1 Å thick, with its lowest 67% of atoms held. In rev-vdW-DF2's tests of this slab with Cl, CO and an adatom, a finer k-mesh than the energies' moved an energy of adsorption by up to 0.02 eV (1.0%), a wider cell (where the site was the same) by 0.05 eV (2.3%), and more held layers by 0.06 eV (2.9%), where the percentages are of those energies' mean size.", "method": "Plane-wave PAW DFT in our DFT code. rev-vdW-DF2 made the structures and vibrations, from starts that learned potentials proposed, and r²SCAN+rVV10, optB88-vdW and RPBE are single points on those structures. optB88-vdW is close kin to rev-vdW-DF2, so their agreement shows little. RPBE has no dispersion, so it binds large fragments too weakly, to the slab and to each other. A star marks what is adsorbed. Energies are electronic, with no zero-point energy unless they say so. PET-MAD ran with D3 dispersion. The slab is Ir150, with its lowest 100 atoms held, in a cell of 1.61 nm² by 30 Å, with a dipole correction. Its k-mesh is 2×2 shifted for structures and 3×3 shifted for energies, which are extrapolated from a Gaussian smearing of 0.2 eV. Each energy had a search for lower electronic states. rev-vdW-DF2's also tested for a magnet, and the other methods have spin only where it found one. In a bond or a structure the slab's atoms are marked (s) and the layer's (l), and z is from the slab's highest atom under the layer alone. Atoms count as bonded within 1.22 times the sum of their covalent radii plus 0.1 Å, and hollows of different stacking aren't told apart. Wavenumbers are with the slab held still, so by the reduced mass the stretch of a bond to one of its atoms is too low, by up to about half where that atom is much the lighter. The layer is held still too, so the stretch of a heavy atom's bond to one of its light atoms can be several times too low. The layer's copies are spectators, and whatever the equation names is added to them. Every structure has that same count, which stay whole on the slab but are arranged anew, and its energy is taken against the layer alone, as its own search arranged it, which needn't be the lowest way. What is added can squeeze the spectators into the rest of a small cell, which can cost more than on a wide face at this coverage. Only a metal atom that is added, bare or in a complex, may bond to spectators, and not if one of its ligands is their like. Any other bond to one counts as another species, and so as another step. Whether such a layer would form, or last at a process's temperature, isn't tested here. Each reactant and product is at its lowest found, in a cell of its own with the whole layer. But Ir(EtCp)(CO)2* was sought by landing the free molecule, so a lower form may lie behind a barrier. A path may pass through such a form, and the values still count from the given one.", "the_layer_alone_in_rev-vdW-DF2": {"copies_by_their_bonds": {"N to 3 Ir": 9}}, "search": "The learned potential PET-MAD began 18 scans and 40 guesses with the bonds half made, tried tops in 64 further arrangements of the spectators, and refined the lowest. DFT tried 3 of its lowest paths, and a lower one may exist. Moves between sites, of the spectators too, are taken to be faster than the step.", "known_errors": ["Against 15 barriers of small molecules on Ru, Rh, Ir and NiAl, derived from measurements (three are those of functionals that match molecular beams, one of them RPBE), the mean absolute error was 0.41 eV (46% of the mean size) in rev-vdW-DF2, 0.50 (55%) in r²SCAN+rVV10, 0.35 (39%) in optB88-vdW and 0.16 (18%) in RPBE. On average rev-vdW-DF2 put the 7 from the gas 0.56 eV (77%) too low, the 5 splittings on the surface 0.29 eV (31%) too low and the 3 recombinations 0.28 eV (22%) too high. In rev-vdW-DF2, 29 differences between them of over 0.2 eV (0.87 on average) were 58% off, and 86% had the right sign. So rev-vdW-DF2 missed our pass mark (0.2 eV and 25%, with differences under 50% off and 85% right in sign). RPBE met it. Trends between faces are barely tested. No measured case had a halogen, a precursor or a large ligand, or was on Mo or a silicide.", "In all 26 whole reactions that were checked against tabulated enthalpies (of metal halides, carbonyls and RuO₄), all four methods put the way from the gaseous precursor to the film too far uphill, by a mean 1.6 to 1.9 eV a molecule (47% to 57% of the mean size). Their spread doesn't show this error, and how it's shared among the steps is unknown.", "That check is of clean faces. Among spectators only two values were checked, water's binding among O on Ru and CO's barrier to burning among O on Rh (with 0.44 of a layer, against the measured 0.5), and the mean absolute error was 0.18 eV (20% of the mean size) in rev-vdW-DF2, 0.33 (37%) in r²SCAN+rVV10, 0.18 (21%) in optB88-vdW and 0.27 (30%) in RPBE. These are too few for a pass.", "A lower arrangement may exist. A fragment that is no step's reactant has seldom had such a start.", "Of 161 random states and tops on covered faces, a search twice as long from another seed found one lower by over 0.1 eV for 29 (18%), by 1.12 eV at most, and only a higher one for 25. It found one for 1 of the 2 that had none.", "In 14 random cases with no spin in the narrower cells, VASP's r²SCAN+rVV10 gave the saddles' heights over their two ends within 0.008 eV of this program's on average (1.0% of their mean size), and 0.04 eV at worst."], "outcome": "The top is a saddle that was converged on DFT's forces, with a negative curvature along its mode. DFT relaxations from its two sides gave the structures before and after it. Those could stop at 0.05 eV/Å, so either may be a shelf and no true minimum.", "top_above_the_reactants_eV": {"covered": {"rev-vdW-DF2": 0.73, "r²SCAN+rVV10": 0.74, "optB88-vdW": 0.74, "RPBE": 0.9, "range": "0.17 eV, 22% of their mean size (0.01 eV without RPBE)"}, "clean": {"rev-vdW-DF2": 0.57, "r²SCAN+rVV10": 0.61, "optB88-vdW": 0.59, "RPBE": 0.62}}, "top_above_the_free_molecule_eV": {"covered": {"r²SCAN+rVV10": -2.56, "optB88-vdW": -1.89, "RPBE": 0.99, "signs": "differ, but only by RPBE's"}, "clean": {"rev-vdW-DF2": -3.07, "r²SCAN+rVV10": -3.6, "optB88-vdW": -2.99, "RPBE": -0.47}}, "rise_of_the_top_from_the_clean_face_eV": {"r²SCAN+rVV10": 1.04, "optB88-vdW": 1.1, "RPBE": 1.46, "signs": "agree"}, "entrance": "PET-MAD pressed the molecule through the layer onto the slab and lifted it off in several ways, and DFT relaxed only the highest point of the lowest one or two, with the height of its centre held and springs that keep its bonds from stretching far, which can raise it. A point whose layer then moved by over 0.8 Å is passed over, so the easiest way in may be lower. It lay 2.0 Å from the slab, and at -0.48 eV against the free molecule in rev-vdW-DF2. So no clear barrier over the gas was seen, but the potential may hide one further in. The layer moved by up to 0.8 Å in that relaxation, so a point further in may lie higher.", "rates": {"about": "By transition-state theory, at kT/h over the highest in free energy of the top and the two sides, with no tunnelling, diffusion or count of equivalent paths. Where two fragments meet, a constant is per site, and is to be multiplied by both coverages. The adsorbate's atoms vibrate harmonically on a rigid slab, with imaginary modes and those under 50 cm⁻¹ raised to that, which understates the entropy of what is loosely bound. They leave out the layer's own vibrations and the entropy of its arrangements. The products apart have no energy here, so no rise to them is counted.", "°C": [200, 300, 400], "forward": {"rev-vdW-DF2_zero_point_change_to_the_top_eV": -0.19, "rev-vdW-DF2_prefactor_over_the_top_at_300_°C_per_s": "4.4e+12", "log10_rate_constant_per_s": {"rev-vdW-DF2": [6.9, 7.9, 8.7], "r²SCAN+rVV10": [6.7, 7.8, 8.6], "optB88-vdW": [6.8, 7.8, 8.6], "RPBE": [5.0, 6.4, 7.4], "range": [1.9, 1.5, 1.3], "range_without_RPBE": [0.2, 0.1, 0.1]}}, "from_the_gas": {"about": "Of an ideal gas that is trapped at every collision, and then either leaves or takes this step, on 15 sites a nm². It assumes a free way to where the path begins, which may be a ready hole in the layer, so the real chance may be orders of magnitude lower.", "collisions_per_site_and_s_at_10_Pa": [4400.0, 4000.0, 3700.0], "log10_chance_per_collision_if_the_way_in_is_free": {"rev-vdW-DF2": [0.0, 0.0, 0.0], "r²SCAN+rVV10": [0.0, 0.0, 0.0], "optB88-vdW": [0.0, 0.0, 0.0], "RPBE": [-15.8, -14.2, -13.1], "range": [15.8, 14.2, 13.1], "range_without_RPBE": [0.0, 0.0, 0.0]}}}, "in_rev-vdW-DF2": {"apart": {"Ir(EtCp)(CO)2*": "Ir to 3 Ir; C to 1 Ir (×5)"}, "along_the_path": {"before": {"eV_against_the_top_on_the_structures_mesh": -0.71, "parting_C6–H8_Å": 1.1, "bonded": "Ir to 3 Ir; C to 1 Ir (×5)"}, "top": {"eV_against_the_top_on_the_structures_mesh": 0.0, "parting_C6–H8_Å": 1.56, "bonded": "Ir to 3 Ir; H to 1 Ir; C to 1 Ir (×4)"}, "after": {"eV_against_the_top_on_the_structures_mesh": -0.15, "parting_C6–H8_Å": 2.32, "bonded": "Ir to 3 Ir; H to 1 Ir; C to 1 Ir (×4)"}}, "at_the_top": {"bonds_to_the_slab_Å": {"Ir1–Ir(s)": [2.59, 2.64, 2.8], "H8–Ir(s)": [1.72], "C10–Ir(s)": [2.2], "C12–Ir(s)": [2.16], "C14–Ir(s)": [2.16], "C20–Ir(s)": [1.97]}, "own_bonds_Å": {"C2–C6": 1.5, "C6–C9": 1.39, "C9–C10": 1.46, "C10–C12": 1.5, "C12–C14": 1.52, "Ir1–C16": 2.15, "C9–C16": 1.49, "C14–C16": 1.53, "Ir1–C18": 1.85, "C18–O19": 1.17, "Ir1–C20": 2.07, "C20–O21": 1.2}, "bader_charge_e": -0.51, "bader_charges_e": {"Ir1": 0.4, "C2": 0.03, "C6": -0.06, "C9": -0.01, "C10": -0.1, "C12": -0.09, "C14": -0.09, "C16": -0.12, "C18": 0.89, "O19": -1.15, "C20": 0.78, "O21": -1.13}, "work_function_eV": {"the_layer_alone": 3.59, "with_it": 3.84}, "wavenumbers_cm-1": "616i 53 65 69 80 93 107 130 148 154 168 206 240 267 315 389 409 422 450 461 462 475 491 519 548 583 631 666 726 807 840 874 882 906 927 946 959 972 975 993 1027 1058 1124 1150 1167 1198 1236 1256 1324 1359 1414 1421 1539 1725 1913 2885 2907 2917 2956 2969 2998 3001 3002", "to_the_nearest_spectators_Å": ["H8–N(l) 2.38", "O19–H(l) 2.57", "C20–N(l) 3.09"]}}, "doubts": ["Some of these results are doubtful; see the notes after them."], "notes_on_the_results": {"doubts": ["Ir(EtCp)(CO)2* has a ring that lies on the surface, and holds its Ir by only one carbon, so it's well on the way to splitting.", "Ir(EtCp)(CO)2* on the clean face has a ring that lies on the slab, and holds its Ir by only one carbon, so it's well on the way to splitting."]}, "run_times": ["a search for a fragment's layers with the learned potential PET-MAD (200 atoms): 5,851 s on 16 vCPUs (AMD EPYC).", "anneals by molecular dynamics, and relaxations with a learned potential, and not DFT (168 atoms): 184 s on one shared H100.", "relaxations with a learned potential, and not DFT (168 atoms): 2 s on one shared H100.", "rev-vdW-DF2 relaxation of a slab in our DFT code, 5 runs (168 atoms): 211 to 295 s each on 16 vCPUs (AMD EPYC).", "a run of our DFT code that needed more memory, 3 runs (168 to 189 atoms): 270 to 315 s each on 16 vCPUs (AMD EPYC, Intel Xeon).", "rev-vdW-DF2 single point on a slab in our DFT code, with a search for lower electronic states, 3 runs (168 to 189 atoms): 961 to 1,170 s each on 32 vCPUs (AMD EPYC, Intel Xeon).", "a search for a fragment's poses with the learned potential PET-MAD (171 atoms): 3,372 s on 16 vCPUs (AMD EPYC).", "a search for a step's saddles with the learned potential PET-MAD, 2 runs (171 to 189 atoms): 1,359 to 1,577 s each on 16 vCPUs (AMD EPYC).", "a search for a fragment's poses among spectators with the learned potential PET-MAD (189 atoms): 2,119 s on 16 vCPUs (AMD EPYC).", "rev-vdW-DF2 search for a saddle and its ends in our DFT code, with the learned potential PET-MAD choosing the steps (189 atoms): 6,641 s on 16 vCPUs (Intel Xeon).", "r²SCAN+rVV10 single point on a slab in our DFT code, with a search for lower electronic states, 2 runs (168 to 189 atoms): 834 to 1,042 s each on 16 vCPUs (AMD EPYC, Intel Xeon).", "optB88-vdW single point on a slab in our DFT code, with a search for lower electronic states, 2 runs (168 to 189 atoms): 304 to 746 s each on 16 vCPUs (AMD EPYC, Intel Xeon).", "RPBE single point on a slab in our DFT code, with a search for lower electronic states, 2 runs (168 to 189 atoms): 168 to 303 s each on 16 vCPUs (AMD EPYC, Intel Xeon).", "rev-vdW-DF2 single point on a slab in our DFT code, with a search for lower electronic states (168 atoms): 190 s on 16 vCPUs (Intel Xeon).", "rev-vdW-DF2 force constants of an adsorbate by finite differences in our DFT code, 4 runs (189 atoms): 1,717 to 4,013 s each on 16 vCPUs (AMD EPYC, Intel Xeon)."]}